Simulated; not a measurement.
{"material": "Au₂Pb on AlGaN₂(0001)", "family": "contacts to nitride semiconductors", "design": {"semiconductor": "AlGaN2", "face": "(0001)", "contact": "Au2Pb"}, "name": "Au₂Pb on AlGaN₂(0001)", "semiconductor": "AlGaN2", "semiconductor_face": "(0001)", "contact": "Au2Pb", "contact_structure": "relaxed from COD 1510457", "contact_space_group": "Fd-3m", "spin": "none, so any magnetic order is left out", "terminating_element": null, "segregated_element": null, "method": "Periodic cells of alternating semiconductor and contact, each with two interfaces and its own orientation of the contact, which takes the strain. The learned potential PET-MAD chose each cell's endings and arrangement. Our DFT code then relaxed all but the semiconductor's middle in r²SCAN (PAW, 480 eV). A barrier joins r²SCAN's Fermi level to the bulk's HSE06 band edges through the electrostatic potential in that middle, with spin–orbit coupling in the valence edge. It is the named face's, and the interface energy is the mean of that face's and the opposite one's. The interface energy is against the bulk semiconductor and the strained contact, whose strain energy is the learned potential's, at the chemical potentials given, which are in the middle of any range that is left free, and against the pure element for any added atoms. That with no reservoir has each cell at the potentials that favour it least, of those that the two crystals allow with the difference between the two mixed elements held as given. A relaxation has settled once its forces are under 0.12 eV/Å and the next step promises under 0.03 eV, or once they are under 0.35 eV/Å and two steps have gained under 0.03 eV.", "check_against_measurements": {"summary": "This method failed its comparison with measurements on such contacts. Against published electron barriers of 13 contacts on GaN and AlN, it was 1.16 eV off (root mean square), though studies of n-type and p-type layers differ by more than that among themselves. Within one study, the difference between two contacts was 1.00 eV off, which is worse than the 0.42 eV of predicting none. AlGaN₂, BN, most compounds and interface energies are unchecked. That comparison came before the search was made to favour stoichiometric faces, and a rerun of most of its cases was still worse than predicting none. The calculated gaps of GaN and AlN are 3.15 and 5.61 eV, against a measured 3.43 (Liu et al., MRS Proceedings) and 6.02 (Physical Review B 82, 075208, 2010). So these values are this method's, and aren't known to be a real contact's.", "properties": {}}, "notes": ["with one cell, the barrier is that of the arrangement found, and another search could give a different one", "across this face the ordered alloy is a stack of pure planes, and each face is tried with only three of its four endings, so which parent compound's layer the contact meets, and a surplus of up to a plane, needn't be a preference", "on this polar face the barrier is rough, as the potential's slope in the semiconductor's middle is followed in a straight line to the face", "every interface is clean and at 0 K; the search lets the outer 3 to 4 Å of each crystal mix, which for a reactive metal can take up most or all of the contact, as that may be only 11 Å thick", "the search is short and can miss the lowest arrangement, and the barriers have no image lowering or band bending", "the k-mesh is shifted to leave out the zone's centre, so states at a band's very edge aren't sampled; a negative barrier means that the Fermi level lies in the band, and its size is rough", "VASP supplied the band edges' small steps from the k-mesh to the true extrema, and the spin–orbit shift", "the two mixed elements' chemical potentials differ as the energies of formation of AlN and GaN do, or as nearly as the contact allows", "in choosing the cells, any more or less N than a stoichiometric face has was priced at whichever end of the semiconductor's range of chemical potentials favours it least", "AlGaN₂ is an ordered crystal, which stands for the alloy with equal parts", "the search could add or remove outer atoms, so the element that meets the contact needn't be the one that usually ends this face"], "electron_barrier_eV": 1.65, "hole_barrier_eV": 2.53, "hse06_band_gap_eV": 4.18, "interface_energy_J_per_m2": 1.13, "interface_energy_with_no_reservoir_J_per_m2": 1.16, "values_are": "means over the cells", "cells_without_a_result": 0, "barrier_standard_error_eV": 0.27, "barrier_standard_error_is": "from the 0.27 eV by which such a contact's cells usually scatter", "chemical_potentials_against_the_elements_eV": {"Al": -2.6, "Ga": -0.65, "N": -0.65, "Au": -0.04, "Pb": -0.09}, "cells": [{"contact_face": "(111)", "contact_strains_percent": [-4.2, -4.2], "area_angstrom2": 25.7, "formula": "Al12Au12Ga15N27Pb5", "electron_barrier_eV": 1.65, "hole_barrier_eV": 2.53, "interface_energy_J_per_m2": 1.13, "rough_electron_barrier_at_the_opposite_face_eV": 2.85, "k_mesh": [6, 6, 1], "largest_force_eV_per_angstrom": 0.095, "relaxation_settled": true, "thickest_mixed_layer_angstrom": 0.0, "contact_atoms": 17, "contact_atoms_over_3.6_angstrom_from_the_semiconductors": 11, "structure_from_the_learned_potential": {"lattice_angstrom": [[0.0, 5.448, 0.0], [-4.718, -2.724, 0.0], [0.676, 1.418, 37.623]], "species": ["Au", "Au", "Pb", "Au", "Au", "N", "N", "N", "Ga", "Ga", "Ga", "N", "N", "N", "Al", "Al", "Al", "N", "N", "N", "Ga", "Ga", "Ga", "N", "N", "N", "Al", "Al", "Al", "N", "N", "N", "Ga", "Ga", "Ga", "N", "N", "N", "Al", "Al", "Al", "N", "N", "N", "Ga", "Ga", "Ga", "N", "N", "N", "Al", "Al", "Al", "N", "N", "N", "Ga", "Ga", "Ga", "Au", "Au", "Au", "Pb", "Au", "Pb", "Au", "Au", "Au", "Pb", "Au", "Pb"], "cartesian_positions_angstrom": [[-0.895, 1.182, -14.947], [-3.243, 2.55, -14.96], [-3.177, -0.046, -12.773], [-4.704, -2.682, -12.619], [-1.612, 2.67, -12.665], [-1.567, 2.73, -10.504], [-3.148, -0.002, -10.472], [-0.004, 5.44, -10.481], [-3.14, 1.817, -9.864], [-0.004, 1.816, -9.857], [-1.575, -0.912, -9.857], [-3.144, 1.817, -7.894], [-0.003, 1.814, -7.891], [-1.572, -0.911, -7.89], [-3.146, -0.0, -7.326], [0.0, -0.002, -7.322], [-1.573, 2.723, -7.319], [-3.146, 0.0, -5.427], [-0.001, -0.0, -5.425], [-1.574, 2.724, -5.423], [-4.718, -0.908, -4.763], [-1.574, 4.541, -4.763], [-3.146, 1.816, -4.763], [-4.718, -0.908, -2.798], [-1.573, 4.54, -2.798], [-3.145, 1.816, -2.798], [-3.145, 0.0, -2.226], [0.0, 0.0, -2.226], [-1.573, 2.724, -2.226], [-3.145, 0.0, -0.334], [0.0, 0.0, -0.334], [-1.573, 2.724, -0.334], [-4.718, -0.908, 0.334], [-1.573, 4.54, 0.334], [-3.145, 1.816, 0.334], [-4.718, -0.908, 2.3], [-1.573, 4.54, 2.3], [-3.145, 1.816, 2.3], [-3.145, 0.0, 2.872], [0.0, 0.0, 2.872], [-1.573, 2.724, 2.872], [-3.147, 0.0, 4.777], [-0.0, 0.001, 4.776], [-1.575, 2.726, 4.77], [-4.724, -0.905, 5.423], [-1.573, 4.538, 5.422], [-3.143, 1.819, 5.422], [-1.572, 4.533, 7.403], [-3.139, 1.822, 7.404], [-0.008, 1.82, 7.404], [-3.145, 0.001, 7.933], [-0.0, 0.0, 7.94], [-1.574, 2.726, 7.974], [-3.147, 0.002, 9.825], [-0.002, 0.0, 9.842], [-1.574, 2.727, 9.926], [-4.696, -0.914, 10.509], [-1.583, -0.88, 10.528], [-3.164, 1.799, 10.526], [-1.52, -0.141, 12.974], [-4.029, -1.249, 12.976], [-3.738, 1.482, 12.984], [-1.517, 2.741, 14.721], [-4.698, -2.819, 15.519], [-3.08, 0.036, 16.194], [-0.74, 1.617, 17.709], [-3.229, 2.707, 17.932], [-0.985, 4.338, 18.284], [-3.387, -0.08, 19.818], [-1.838, 2.409, 20.35], [-4.922, -2.817, 21.374]]}, "structure_relaxed_in_r2scan": {"lattice_angstrom": [[0.0, 5.448, 0.0], [-4.718, -2.724, 0.0], [0.64, 1.344, 37.558]], "species": ["Au", "Au", "Pb", "Au", "Au", "N", "N", "N", "Ga", "Ga", "Ga", "N", "N", "N", "Al", "Al", "Al", "N", "N", "N", "Ga", "Ga", "Ga", "N", "N", "N", "Al", "Al", "Al", "N", "N", "N", "Ga", "Ga", "Ga", "N", "N", "N", "Al", "Al", "Al", "N", "N", "N", "Ga", "Ga", "Ga", "N", "N", "N", "Al", "Al", "Al", "N", "N", "N", "Ga", "Ga", "Ga", "Au", "Au", "Au", "Pb", "Au", "Pb", "Au", "Au", "Au", "Pb", "Au", "Pb"], "cartesian_positions_angstrom": [[-0.895, 1.229, -14.902], [-3.227, 2.608, -14.892], [-3.158, -0.051, -12.793], [-4.726, -2.722, -12.591], [-1.574, 2.717, -12.634], [-1.572, 2.727, -10.469], [-3.149, -0.007, -10.478], [-0.009, 5.437, -10.456], [-3.145, 1.808, -9.865], [-0.003, 1.815, -9.859], [-1.583, -0.913, -9.852], [-3.146, 1.813, -7.884], [-0.002, 1.813, -7.881], [-1.574, -0.911, -7.876], [-3.147, -0.002, -7.321], [-0.0, -0.003, -7.32], [-1.575, 2.72, -7.318], [-3.147, -0.002, -5.418], [-0.0, -0.002, -5.418], [-1.573, 2.722, -5.417], [-4.719, -0.91, -4.765], [-1.574, 4.538, -4.766], [-3.146, 1.814, -4.765], [-4.718, -0.908, -2.798], [-1.573, 4.54, -2.798], [-3.145, 1.816, -2.798], [-3.145, 0.0, -2.226], [0.0, 0.0, -2.226], [-1.573, 2.724, -2.226], [-3.145, 0.0, -0.334], [0.0, 0.0, -0.334], [-1.573, 2.724, -0.334], [-4.718, -0.908, 0.334], [-1.573, 4.54, 0.334], [-3.145, 1.816, 0.334], [-4.718, -0.908, 2.3], [-1.573, 4.54, 2.3], [-3.145, 1.816, 2.3], [-3.145, 0.0, 2.872], [0.0, 0.0, 2.872], [-1.573, 2.724, 2.872], [-3.145, 0.0, 4.773], [-0.0, -0.0, 4.772], [-1.573, 2.724, 4.765], [-4.722, -0.906, 5.427], [-1.573, 4.535, 5.428], [-3.141, 1.819, 5.428], [-1.573, 4.531, 7.394], [-3.138, 1.82, 7.394], [-0.007, 1.82, 7.392], [-3.146, -0.0, 7.948], [0.0, 0.001, 7.949], [-1.572, 2.724, 7.993], [-3.146, -0.001, 9.829], [0.001, 0.001, 9.832], [-1.571, 2.722, 9.927], [-4.695, -0.919, 10.552], [-1.574, -0.885, 10.548], [-3.164, 1.802, 10.539], [-1.538, -0.213, 12.966], [-4.109, -1.231, 12.992], [-3.723, 1.484, 12.983], [-1.586, 2.733, 14.667], [-4.812, -2.729, 15.52], [-3.147, 0.018, 16.136], [-0.546, 1.598, 17.928], [-3.137, 2.534, 17.766], [-1.023, 4.342, 18.197], [-3.272, -0.003, 19.832], [-1.874, 2.501, 20.307], [-4.9, -2.791, 21.349]]}}], "run_times": ["structure search with the learned potential PET-MAD (71 atoms): 319 s on 16 vCPUs (AMD EPYC).", "r²SCAN relaxation in our DFT code (71 atoms): 222 s on 16 vCPUs (Intel Xeon).", "r²SCAN single point in our DFT code (71 atoms): 116 s on 16 vCPUs (AMD EPYC)."]}